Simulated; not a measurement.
{"formula": "LaMg2Pd4Al", "space_group": "R-3m", "property": "optical response and colour of a metal", "method": {"name": "r²SCAN", "program": "dft", "known_error": "In our tests on 21 metals, its reflectance near 633 nm missed the measured one by 4 percentage points in the median, but by 19 to 28 in copper, TiN and AuAl₂, and in an earlier test by 38 in VN."}, "notes": ["The spectrum is that of independent particles, without local fields or spin–orbit coupling. The free electrons' damping isn't calculated, but taken as 0.1 eV. The transitions between bands are smeared by 0.1 eV, and their lifetimes, which would smooth peaks and dips, are left out.", "A reflectance is a flat surface's at normal incidence, and the colour is that of its mirror reflection in daylight. They and ε are means over polarisations. The film is free-standing and has that mean ε, and the sunlight is AM1.5G. The sphere is far smaller than the wavelength, and a value for a range is a mean over photon energy.", "r²SCAN misplaces the f levels of La, so the transitions from or to them are unreliable.", "The lowest plasmon is taken as the first energy at which ε₁ rises through zero with an ε₂ under 2, or under 5 if that zero is sharp."], "values": {"unscreened_plasma_energy_of_free_electrons_eV": 4.57, "least_unscreened_plasma_energy_over_polarisations_eV": 4.04, "polarisation_of_plasmon_and_onset": "across c", "lowest_plasmon_eV": null, "interband_onset_eV": null, "reflectance_percent": {"450 nm": 52, "550 nm": 58, "633 nm": 68, "650 nm": 69}, "permittivity_at_633_nm": {"ε1": -10, "ε2": 10}, "interband_ε2": {"0.5 eV": 102, "0.75 eV": 75, "1 eV": 47, "1.25 eV": 25, "1.5 eV": 18, "2 eV": 9.8, "3 eV": 7.0, "5 eV": 5.0}, "plasmonic_quality_−ε1/ε2_at_633_nm": 1.0, "colour_CIELAB": {"L*": 82, "a*": 4, "b*": 8, "C*": 9}, "sunlight_absorbed_by_an_opaque_piece_percent": 31, "daylight_through_a_10_nm_film_percent": 39, "width_of_hyperbolic_range_eV": 0.0, "absorption_of_a_small_sphere_in_water_um2_per_um3": {"400 to 700 nm": 28, "700 to 1350 nm": 3.7}, "mean_interband_ε2_from_800_to_2500_nm": 50}, "structure": {"cell": {"a": 4.396, "c": 26.472}, "sites": [["La", "3a", 0, 0, 0], ["Mg", "6c", 0, 0, 0.2358], ["Pd", "6c", 0, 0, 0.1348], ["Pd", "6c", 0, 0, 0.4044], ["Al", "3b", 0, 0, 0.5]], "relaxed_in": "r²SCAN", "starting_structure": "a calculated one from the Alexandria database"}, "ground_state": {"method": "r²SCAN", "program": "dft", "energy_above_hull_meV_per_atom": 61, "magnetic_order": "none"}, "notes_on_the_results": {"notes": ["The free electrons' plasma energy is 4.57 eV (4.8 across c and 4.0 along c). The plasmon is given for light polarised across c, where the crystal conducts best. That polarisation's ε₁ first rises through zero at 3.82 eV, but with an ε₂ of 7.0 that is too damped to count as a plasmon. That polarisation has no plasmon up to 24 eV.", "For light polarised across c, the ε₂ of the transitions between bands is already over 1 at 0.3 eV, the lowest energy that is looked at, so no onset is given.", "At 633 nm, depending on the polarisation, it reflects 65% across c and 74% along c, a contrast of 9 points.", "The absorption of a small sphere of it in water has no strong, clear peak between 0.5 and 5 eV, but rises to 95 μm² per μm³ by 5 eV. The sphere's plasmon needs ε₁ near −3.5 and a small ε₂.", "From 7.30 eV to 7.75 eV, ε₁ is negative for one polarisation and positive for another. But to count as hyperbolic it has to be larger in size than ε₂ in both, and no such range is 0.05 eV wide. Within that stretch it comes nearest at 7.57 eV, where ε is 0.19 + 2.6i across c and −0.16 + 2.1i along c."]}, "run_times": {"this_property": ["r²SCAN single point with independent-particle optics (8 atoms, 400 k-points, 130 bands, k·p interpolation between the k-points): 2.2 min on 4 vCPUs (Intel Xeon)."]}}